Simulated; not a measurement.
{"stack_from_the_bottom_up": "Cu(111) | Rh2Si-terminated RhSi(101)", "subject": "The electrical resistance and the adhesion of a clean, sharp join of two conductors, as at the floor of a via in a chip's wiring.", "series": ["Sharp joins with Cu(111) (what changes is the other conductor, and with it the match of the lattices)", "Sharp joins with Rh2Si-terminated RhSi(101) (what changes is the other conductor, and with it the match of the lattices)"], "method": {"structure": "Plane-wave PAW r²SCAN in our DFT code, at 0 K, with a smooth cutoff centred on 450 eV and no spin–orbit coupling. The slab has 196 atoms and 108 Å², with vacuum beyond it and a dipole correction. Its crystals share one plane lattice, at which each bulk was relaxed along the normal. Each lead's outer planes keep that bulk's spacing, and the upper ones move as one block. The rest was relaxed with 8 k-points in the plane and 0.2 eV of Gaussian smearing, without spin.", "search": "The learned potentials PET-MAD-XS and PET-MAD proposed forms, in 360 relaxations and short anneals. Those varied each crystal's translation and twin, and the number of each lead's atoms at its face (by whole formula units), which come from or go to its bulk. 2 of 2 independent searches ended within 0.01 J/m² of PET-MAD's lowest. r²SCAN relaxed 6 forms, and the lowest that kept both leads' crystals whole is given. The faces, their terminations and orientation, and the repeat were chosen, and not searched. The interfaces were kept sharp, so mixing and reaction weren't tried.", "resistance": "Landauer transmission at zero bias between two semi-infinite perfect crystals, from plane-wave PAW DFT in our DFT code, in r²SCAN, PBEsol and LAK (the meta-GGA of Lebeda, Aschebrock and Kümmel), all on one structure. The junction's potential comes from a slab of 376 atoms, with about 15 Å or more of each crystal, k-points that span 38 Å or more, a Gaussian smearing of 0.1 eV and no search for lower electronic states. Each crystal's potential comes from a bulk run of its own. The plane waves fade out smoothly around 450 eV in r²SCAN, 360 eV in PBEsol and 570 eV in LAK. The conductance per area, G, is averaged over the electrons' energies at 300 K, with the atoms at rest, and is summed over 50 inequivalent k-points in r²SCAN, on a fixed mesh of 12×8. With G₁ and G₂ the perfect crystals' ballistic conductances, the specific resistance is 1/G − (1/G₁ + 1/G₂)/2, a formula that takes the arriving electrons' directions to be randomised. 1 fΩ m² is 10⁻¹⁵ Ω m².", "adhesion": "The work of adhesion parts two materials. A bare lead is left with a perfect, pure face, for which any atoms come from or go to its bulk. Each half keeps the stack's plane lattice, and was shaken and relaxed by r²SCAN, with no search for reconstructions. The energies are single points with 16 k-points and 0.15 eV of smearing, extrapolated to none, each with a search for lower electronic states, which tries other magnetic orders in r²SCAN only. PBEsol and RPBE use r²SCAN's structures, scaled evenly to their own mean volume of the two leads."}, "checks_and_errors": {"resistance": "This method missed its lab check. On sharp joins of 27 pairs of elemental metals, the main method differed from the resistances measured in cold, mostly sputtered multilayers by a factor of 1.8 on average, with 16 too high, and several off by over threefold. A magnet counted by a quarter of the sum of its two spins' resistances. Without the 4 pairs that mix most in those samples the mean factor was 1.6. Where two pairs' measurements differ by over 75%, it ordered them rightly 83% of the time. Through a layer of h-BN it was many orders of magnitude under the one measurement, whose transferred sheet may not have been in clean contact. We found no usable measurement for a conducting liner, a residue or a compound's join. As a second code, SIESTA with TBtrans repeated 88 of our smaller junctions in PBEsol, on the same structures and by the same formula. Of those, 53 had a liner or residue, and 81 were drawn at random. It gave no result on 2 more. It hadn't finished 2 more. Our DFT code's whole resistance differed from SIESTA's by a median 1.9%, and by at most 17%.", "adhesion": "Works of adhesion missed our lab check, on 12 similar pairs, nearly all with Cu. Clean cells at 0 K differed from the measurements, most of which were made hot, by 99% of their size on average (10 too high).", "our_tests_of_these_stacks": "In 12 stacks, longer leads with refined k-points moved the resistance by under 4%, but by 9% through graphene. In eight, denser k-points moved the work by under 1%. Relaxing 4 Å more of each lead moved the work by up to 3%, and the resistance by up to 4% in six joins and by 5, 9 and 21% through three crystalline films. In 12 joins drawn at random, a search of twice the effort from another seed found a form over 0.01 J/m² lower once, by 0.02 J/m². Another orientation can change both values far more. ", "limits": "A real join is often rough, mixed or contaminated. A small repeat has no widely spaced misfit dislocations, and fixes the crystals' orientation and strain."}, "layers_in_r²SCAN": {"lower Cu": {"crystal": "fcc", "surface_cells": 20, "principal_strains_in_the_plane_percent": [-1.1, -1.8], "strain_along_the_normal_percent": 1.0}, "upper RhSi": {"crystal": "MnP type", "axes_of_its_indices_A": [5.5, 3.1, 6.4], "surface_cells": 4, "principal_strains_in_the_plane_percent": [1.8, 1.1], "strain_along_the_normal_percent": -1.1, "least_angle_between_its_closest_rows_and_those_of_the_crystal_below_deg": 10}, "atoms_added_to_the_lower_and_the_upper_lead's_perfect_face": [0, 0]}, "resistance": {"by_method": {"r²SCAN": {"specific_resistance_fOhm_m2": 5.34, "conductance_per_fOhm_m2": 0.1185, "perfect_crystal's_ballistic_conductance_per_fOhm_m2": {"lower Cu": 1.12, "upper RhSi": 0.188}, "percent_of_channels_reflected": {"lower Cu": 89.4, "upper RhSi": 37.1}, "percent_that_must_reflect_for_want_of_a_channel_at_the_same_wavevector_of_this_cell": {"lower Cu": 83.0, "upper RhSi": 0.0}, "change_in_the_resistance_on_every_other_k_point_percent": -0.3}, "PBEsol": {"specific_resistance_fOhm_m2": 5.37, "conductance_per_fOhm_m2": 0.1188, "perfect_crystal's_ballistic_conductance_per_fOhm_m2": {"lower Cu": 1.12, "upper RhSi": 0.192}, "percent_of_channels_reflected": {"lower Cu": 89.4, "upper RhSi": 38.2}, "percent_that_must_reflect_for_want_of_a_channel_at_the_same_wavevector_of_this_cell": {"lower Cu": 83.0, "upper RhSi": 0.0}, "change_in_the_resistance_on_every_other_k_point_percent": -1.8}, "LAK": {"specific_resistance_fOhm_m2": 5.42, "conductance_per_fOhm_m2": 0.1168, "perfect_crystal's_ballistic_conductance_per_fOhm_m2": {"lower Cu": 1.12, "upper RhSi": 0.185}, "percent_of_channels_reflected": {"lower Cu": 89.5, "upper RhSi": 37.0}, "percent_that_must_reflect_for_want_of_a_channel_at_the_same_wavevector_of_this_cell": {"lower Cu": 83.0, "upper RhSi": 0.0}, "change_in_the_resistance_on_every_other_k_point_percent": 1.3}}, "range_across_methods_as_percent_of_their_mean": 1.5, "what_it_adds_to_a_via_of_10_by_10_nm_in_r²SCAN_ohm": 53.4, "specific_resistance_if_the_join_scattered_every_electron_at_random_from_r²SCAN's_leads_fOhm_m2": 3.1}, "adhesion": {"lower Cu | upper RhSi": {"work_of_adhesion_J_m2": {"r²SCAN": 2.67, "PBEsol": 2.89, "RPBE": 1.96}, "work_functions_of_the_parted_faces_in_r²SCAN_eV": {"lower half": 4.93, "upper half": 4.45}}}, "bonds_and_charges_in_r²SCAN": {"lower Cu | upper RhSi": {"spacing_of_the_two_first_layers_A": 2.12, "their_ranges_of_heights_A": [0.79, 0.29], "pairs_of_the_two_materials": {"Cu-Si": {"shortest_A": 2.35, "within_2.92_A": {"per_nm2": 12.1, "mean_A": 2.5}}, "Cu-Rh": {"shortest_A": 2.43, "within_3.29_A": {"per_nm2": 34.4, "mean_A": 2.81}}}, "atoms_at_the_interface": {"lower Cu": {"Cu": {"atoms": 20, "mean_bader_charge_e": 0.01}}, "upper RhSi": {"Rh": {"atoms": 8, "mean_bader_charge_e": -0.83}, "Si": {"atoms": 4, "mean_bader_charge_e": 0.65}}}}, "the leads' deeper relaxed planes": {"lower Cu": {"Cu": {"atoms": 40, "mean_bader_charge_e": 0.0}}, "upper RhSi": {"Si": {"atoms": 16, "mean_bader_charge_e": 0.84}, "Rh": {"atoms": 16, "mean_bader_charge_e": -0.76}}}, "net_bader_charge_e_per_nm2": {"lower Cu": 0.3, "upper RhSi": -0.3}}, "notes": ["In r²SCAN, PBEsol and LAK: a crystal has few channels. "], "structure": {"about": "The relaxed slab. Its first 40 atoms and its next 48 are perfect crystal, which the lower and the upper lead continue.", "cell_A": [[8.605, 0.0, 0.0], [0.0, 12.5005, 0.0], [0.0, 0.0, 35.0]], "atoms_A": [["Cu", 2.837, 5.0, 8.585], ["Cu", 4.988, 6.25, 8.585], ["Cu", 7.14, 7.5, 8.585], ["Cu", 0.686, 8.75, 8.585], ["Cu", 2.837, 10.0, 8.585], ["Cu", 4.988, 11.25, 8.585], ["Cu", 7.14, 0.0, 8.585], ["Cu", 0.686, 1.25, 8.585], ["Cu", 2.837, 2.5, 8.585], ["Cu", 4.988, 3.75, 8.585], ["Cu", 7.14, 5.0, 8.585], ["Cu", 0.686, 6.25, 8.585], ["Cu", 2.837, 7.5, 8.585], ["Cu", 4.988, 8.75, 8.585], ["Cu", 7.14, 10.0, 8.585], ["Cu", 0.686, 11.25, 8.585], ["Cu", 2.837, 0.0, 8.585], ["Cu", 4.988, 1.25, 8.585], ["Cu", 7.14, 2.5, 8.585], ["Cu", 0.686, 3.75, 8.585], ["Cu", 3.546, 6.25, 6.5], ["Cu", 5.698, 7.5, 6.5], ["Cu", 7.849, 8.75, 6.5], ["Cu", 1.395, 10.0, 6.5], ["Cu", 3.546, 11.25, 6.5], ["Cu", 5.698, 0.0, 6.5], ["Cu", 7.849, 1.25, 6.5], ["Cu", 1.395, 2.5, 6.5], ["Cu", 3.546, 3.75, 6.5], ["Cu", 5.698, 5.0, 6.5], ["Cu", 7.849, 6.25, 6.5], ["Cu", 1.395, 7.5, 6.5], ["Cu", 3.546, 8.75, 6.5], ["Cu", 5.698, 10.0, 6.5], ["Cu", 7.849, 11.25, 6.5], ["Cu", 1.395, 0.0, 6.5], ["Cu", 3.546, 1.25, 6.5], ["Cu", 5.698, 2.5, 6.5], ["Cu", 7.849, 3.75, 6.5], ["Cu", 1.395, 5.0, 6.5], ["Si", 1.797, 0.952, 22.826], ["Si", 1.797, 4.078, 22.826], ["Si", 1.797, 7.203, 22.826], ["Si", 1.797, 10.328, 22.826], ["Si", 6.659, 0.952, 23.312], ["Si", 6.659, 4.078, 23.312], ["Si", 6.659, 7.203, 23.312], ["Si", 6.659, 10.328, 23.312], ["Rh", 8.51, 11.89, 23.523], ["Rh", 8.51, 2.515, 23.523], ["Rh", 8.51, 5.64, 23.523], ["Rh", 8.51, 8.765, 23.523], ["Rh", 4.206, 0.952, 23.542], ["Rh", 4.206, 4.078, 23.542], ["Rh", 4.206, 7.203, 23.542], ["Rh", 4.206, 10.328, 23.542], ["Rh", 6.199, 11.89, 25.204], ["Rh", 6.199, 2.515, 25.204], ["Rh", 6.199, 5.64, 25.204], ["Rh", 6.199, 8.765, 25.204], ["Rh", 1.894, 0.952, 25.223], ["Rh", 1.894, 4.078, 25.223], ["Rh", 1.894, 7.203, 25.223], ["Rh", 1.894, 10.328, 25.223], ["Si", 3.745, 11.89, 25.435], ["Si", 3.745, 2.515, 25.435], ["Si", 3.745, 5.64, 25.435], ["Si", 3.745, 8.765, 25.435], ["Si", 0.002, 11.89, 25.92], ["Si", 0.002, 2.515, 25.92], ["Si", 0.002, 5.64, 25.92], ["Si", 0.002, 8.765, 25.92], ["Si", 6.692, 0.952, 26.964], ["Si", 6.692, 4.078, 26.964], ["Si", 6.692, 7.203, 26.964], ["Si", 6.692, 10.328, 26.964], ["Si", 2.949, 0.952, 27.45], ["Si", 2.949, 4.078, 27.45], ["Si", 2.949, 7.203, 27.45], ["Si", 2.949, 10.328, 27.45], ["Rh", 4.8, 11.89, 27.662], ["Rh", 4.8, 2.515, 27.662], ["Rh", 4.8, 5.64, 27.662], ["Rh", 4.8, 8.765, 27.662], ["Rh", 0.495, 0.952, 27.681], ["Rh", 0.495, 4.078, 27.681], ["Rh", 0.495, 7.203, 27.681], ["Rh", 0.495, 10.328, 27.681], ["Cu", 0.948, 1.303, 14.609], ["Cu", 3.14, 2.509, 14.93], ["Cu", 5.296, 3.799, 14.756], ["Cu", 7.357, 5.04, 15.242], ["Cu", 0.926, 6.186, 14.781], ["Cu", 3.117, 7.465, 15.259], ["Cu", 5.238, 8.76, 14.55], ["Cu", 7.295, 9.99, 15.336], ["Cu", 0.925, 11.334, 14.778], ["Cu", 3.112, 0.046, 15.001], ["Cu", 5.297, 1.219, 14.758], ["Cu", 7.409, 2.509, 15.26], ["Cu", 0.95, 3.715, 14.611], ["Cu", 3.112, 4.974, 15.003], ["Cu", 5.268, 6.313, 14.611], ["Cu", 7.294, 7.528, 15.338], ["Cu", 0.925, 8.76, 14.837], ["Cu", 3.116, 10.058, 15.257], ["Cu", 5.27, 11.205, 14.614], ["Cu", 7.359, 12.479, 15.242], ["Cu", 1.482, 2.51, 12.608], ["Cu", 3.588, 3.775, 12.794], ["Cu", 5.758, 5.005, 12.662], ["Cu", 7.852, 6.261, 12.939], ["Cu", 1.424, 7.512, 12.771], ["Cu", 3.538, 8.759, 12.825], ["Cu", 5.765, 10.009, 12.588], ["Cu", 7.851, 11.257, 12.939], ["Cu", 1.461, -0.009, 12.675], ["Cu", 3.589, 1.244, 12.794], ["Cu", 5.748, 2.509, 12.72], ["Cu", 7.857, 3.757, 12.878], ["Cu", 1.46, 5.027, 12.676], ["Cu", 3.563, 6.286, 12.817], ["Cu", 5.764, 7.51, 12.587], ["Cu", 7.845, 8.759, 12.973], ["Cu", 1.424, 10.007, 12.771], ["Cu", 3.565, 11.233, 12.818], ["Cu", 5.758, 0.013, 12.663], ["Cu", 7.857, 1.261, 12.877], ["Cu", 2.133, 3.771, 10.617], ["Cu", 4.267, 5.017, 10.676], ["Cu", 6.445, 6.247, 10.624], ["Cu", 8.561, 7.511, 10.742], ["Cu", 2.111, 8.758, 10.679], ["Cu", 4.258, 10.003, 10.664], ["Cu", 6.444, 11.269, 10.624], ["Cu", 8.565, 0.005, 10.712], ["Cu", 2.133, 1.244, 10.617], ["Cu", 4.27, 2.508, 10.683], ["Cu", 6.435, 3.751, 10.65], ["Cu", 8.565, 5.012, 10.713], ["Cu", 2.12, 6.274, 10.652], ["Cu", 4.258, 7.513, 10.664], ["Cu", 6.45, 8.758, 10.607], ["Cu", 8.561, 10.006, 10.743], ["Cu", 2.121, 11.242, 10.652], ["Cu", 4.267, -0.002, 10.677], ["Cu", 6.434, 1.265, 10.65], ["Cu", 8.565, 2.508, 10.691], ["Rh", 5.055, 11.93, 16.955], ["Rh", 5.015, 2.514, 16.959], ["Rh", 5.055, 5.599, 16.955], ["Rh", 5.085, 8.765, 16.973], ["Rh", 0.742, 0.78, 16.977], ["Rh", 0.741, 4.25, 16.978], ["Rh", 0.762, 7.295, 17.036], ["Rh", 0.762, 10.232, 17.036], ["Si", 2.61, 11.8, 17.197], ["Si", 2.495, 2.515, 17.194], ["Si", 2.611, 5.728, 17.196], ["Si", 2.646, 8.764, 17.241], ["Si", 7.431, 11.848, 17.589], ["Si", 7.469, 2.515, 17.626], ["Si", 7.43, 5.683, 17.589], ["Si", 7.427, 8.765, 17.574], ["Si", 5.524, 0.969, 18.667], ["Si", 5.524, 4.058, 18.667], ["Si", 5.503, 7.185, 18.669], ["Si", 5.504, 10.344, 18.67], ["Si", 1.773, 0.938, 19.163], ["Si", 1.774, 4.092, 19.164], ["Si", 1.791, 7.208, 19.225], ["Si", 1.791, 10.322, 19.225], ["Rh", 3.634, 11.9, 19.414], ["Rh", 3.605, 2.515, 19.396], ["Rh", 3.634, 5.63, 19.414], ["Rh", 3.651, 8.765, 19.435], ["Rh", 7.926, 0.925, 19.404], ["Rh", 7.926, 4.105, 19.404], ["Rh", 7.915, 7.218, 19.425], ["Rh", 7.915, 10.311, 19.425], ["Rh", 1.305, 11.901, 21.076], ["Rh", 1.306, 2.514, 21.067], ["Rh", 1.305, 5.628, 21.076], ["Rh", 1.304, 8.764, 21.084], ["Rh", 5.601, 0.958, 21.08], ["Rh", 5.601, 4.071, 21.08], ["Rh", 5.6, 7.197, 21.088], ["Rh", 5.601, 10.332, 21.089], ["Si", 7.448, 11.889, 21.291], ["Si", 7.456, 2.514, 21.275], ["Si", 7.448, 5.64, 21.291], ["Si", 7.444, 8.765, 21.297], ["Si", 3.714, 11.892, 21.793], ["Si", 3.713, 2.515, 21.781], ["Si", 3.714, 5.638, 21.793], ["Si", 3.716, 8.765, 21.805]]}, "run_times": ["r²SCAN relaxation of a bulk crystal, in our DFT code (1 atoms): 5 s on 8 vCPUs (AMD EPYC).", "r²SCAN relaxation of a bulk crystal, in our DFT code (8 atoms): 17 s on 16 vCPUs (AMD EPYC).", "r²SCAN relaxation of the bulk crystals on their common plane lattice, in our DFT code (8 atoms): 41 s on 16 vCPUs (AMD EPYC).", "search for the stack's forms with the learned potentials PET-MAD-XS and PET-MAD, 2 runs (196 atoms): 876 to 967 s each on 16 vCPUs (AMD EPYC, Intel Xeon).", "r²SCAN relaxation of the stack, in our DFT code, 6 runs (194 to 198 atoms): 26 to 66 s each on one H100.", "r²SCAN single point of a strained bulk crystal, in our DFT code, 2 runs (1 to 8 atoms): 90 to 99 s each on 16 vCPUs (AMD EPYC, Intel Xeon).", "r²SCAN single point, in our DFT code (196 atoms): 149 s on one H100.", "r²SCAN relaxation of one of the parted halves, in our DFT code, 2 runs (96 to 100 atoms): 167 to 300 s each on 16 vCPUs (Intel Xeon).", "r²SCAN single point, in our DFT code, 2 runs (96 to 100 atoms): 1,372 to 2,491 s each on 16 vCPUs (AMD EPYC).", "PBEsol relaxation of a bulk crystal, in our DFT code (1 atoms): 5 s on 8 vCPUs (AMD EPYC).", "PBEsol relaxation of a bulk crystal, in our DFT code (8 atoms): 24 s on 16 vCPUs (AMD EPYC).", "PBEsol single point, in our DFT code, 2 runs (96 to 100 atoms): 317 to 596 s each on 16 vCPUs (AMD EPYC).", "RPBE relaxation of a bulk crystal, in our DFT code (1 atoms): 5 s on 8 vCPUs (AMD EPYC).", "RPBE relaxation of a bulk crystal, in our DFT code (8 atoms): 48 s on 16 vCPUs (Intel Xeon).", "RPBE single point, in our DFT code, 2 runs (96 to 100 atoms): 499 to 812 s each on 16 vCPUs (AMD EPYC, Intel Xeon).", "PBEsol single point, in our DFT code (196 atoms): 53 s on one H100.", "RPBE single point, in our DFT code (196 atoms): 71 s on one H100.", "r²SCAN transmission in our DFT code (376 atoms): 244 s on one H100.", "PBEsol transmission in our DFT code (376 atoms): 211 s on one H100.", "LAK transmission in our DFT code (376 atoms): 321 s on one H100."]}